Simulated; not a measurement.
{"material": "amorphous Y₀.₉Nb₀.₁O₁.₆ on monolayer WSe₂", "family": "amorphous insulators on monolayer channels", "design": {"channel": "WSe2", "host": "Y", "guest": "Nb", "share": 0.1, "nitrogen": 0}, "what": "band alignment of amorphous Y₀.₉Nb₀.₁O₁.₆ and monolayer WSe₂, as the mean of 15 stacks", "method": "A stack is periodic, with one perfect trigonal prismatic sheet of 12 formula units between the two faces of a film of the insulator. The film was melted and quenched alone by the learned potential PET-MAD, with every mass set to 25 u, and four hydrogens on each face, which extra anions balance (two H₂O in an oxide). Restraints kept it within 21 Å, the anions apart, and each hydrogen on an anion near its face. That potential, with D3's dispersion, laid the sheet on the film and set the stack's height. Then r²SCAN+rVV10 relaxed its atoms for up to about eight steps at Γ, and r²SCAN at one other k-point lined up the sheet and the film's middle by the potentials at their atoms. The insulator's edges are medians over 6 cells of the glass alone, which PET-MAD quenched and r²SCAN relaxed. They are from PBE0 with 1/ε∞ of exact exchange, in one snapshot of PET-MAD's zero-point and 300 K vibrations. The sheet is cut from the 2H crystal, as r²SCAN+rVV10 relaxes that. Its edges are the free sheet's in HSE06, each moved as spin–orbit coupling moves r²SCAN's. The code is our DFT code, but for the crystal, the spin–orbit shifts and the glass's ε∞, which are VASP's. The optical permittivity is from r²SCAN in VASP.", "check_against_measurements": {"summary": "This method failed its check, against 20 barriers for holes by photoemission on MoS₂ and WS₂ of one or more layers. A change of insulator was 1.31 eV off (root mean square), where 0.5 was allowed and predicting no change gives 1.28. The values were 1.0 eV off, and the worst, one each of TiO₂ and ZnO, 2.5 eV. Three changes of channel on silica were 0.95 eV off, against 0.57. Six conduction edges by internal photoemission were from 0.4 eV too low to 1.4 eV too high. These figures are from before hydrogen was tethered to the anions in the melt. The channel's gap, which the barrier for electrons subtracts, is unchecked, as are the density, the permittivity and the bonds.", "properties": {}}, "caveats": ["The barriers rest on the dipoles of the film's faces, which the potential and the assumed amount of hydrogen set, and the standard errors leave that out. The potential feels no long-range field, and nothing keeps a film unpolarised. So a stack's barriers are for the film's middle, between faces whose own can differ by 2 eV. An insulator that is grown on a sheet may meet it quite differently, and its screening of the sheet's gap isn't included.", "A stack has a gap if r²SCAN gives it over 0.3 eV at its one k-point. The others are averaged in, and the mean is unsound if they are the majority.", "By our own rule, a cell is partly crystallised if its cations' strongest Bragg peak is over half a perfect crystal's. Glassy ones have 0.15 to 0.4 of it, and some lie between.", "The hybrid's gaps of these glasses can miss those of real films by about 2 eV either way. Silica's is 9.9 eV against a measured 8.9 (Afanas'ev and Stesmans, 2000).", "The quick quench leaves defects in some films, such as molecules of water, or silicon with under four anions."], "percent_of_stacks_with_a_gap": 100.0, "channel_gap_ev": 1.763, "values": {"electron_barrier_ev": 2.531, "hole_barrier_ev": 1.403, "insulator_gap_ev": 5.697, "density_g_cm3": 4.962, "optical_permittivity": 3.912}, "standard_errors_of_sampling": {"electron_barrier_ev": 0.09, "hole_barrier_ev": 0.113, "insulator_gap_ev": 0.092, "density_g_cm3": 0.043, "optical_permittivity": 0.032}, "standard_deviation_between_stacks_ev": 0.302, "with_the_glass_edges_from": {"r2scan": {"electron_barrier_ev": 1.992, "hole_barrier_ev": 0.316}, "hse06": {"electron_barrier_ev": 2.355, "hole_barrier_ev": 1.029}, "dielectric_dependent_pbe0_at_rest": {"electron_barrier_ev": 2.632, "hole_barrier_ev": 1.46}}, "partly_crystallised_but_counted_with_the_rest": {"stacks": "5 of 15", "cells_of_the_glass": "0 of 6"}, "estimate_for_four_sheets": {"how": "No such stack was calculated. Four free sheets' edges are placed by the potentials at their outermost sheet's atoms, in the monolayer's line-up. They are from a 6×6 k-mesh, which can widen the gap by about 0.1 eV.", "electron_barrier_ev": 2.647, "hole_barrier_ev": 1.46, "channel_gap_ev": 1.59}, "definitions": "The barrier for holes is the channel's valence edge less the insulator's, and that for electrons is the insulator's conduction edge less the channel's. By our own rule, the glass's valence edge passes over one filled level for every 20 anions, which in oxides usually puts it 0.2 to 0.7 eV under the highest, and with nitrogen can put it further. Its conduction edge passes over up to as many empty levels that are spread over fewer than ten atoms.", "run_times": ["r²SCAN and HSE06 on the channel in our DFT code, 2 runs (3 to 12 atoms): 24 to 45 s each on 16 vCPUs (AMD EPYC, Intel Xeon).", "melt, quench and vibrations of the glass with PET-MAD, 6 runs (99 atoms): 1,892 to 1,961 s each on 4 vCPUs (AMD EPYC).", "r²SCAN relaxation of the glass in our DFT code, 6 runs (99 atoms): 139 to 394 s each on 16 vCPUs (AMD EPYC).", "levels of the glass in our DFT code, once with HSE06 and twice with dielectric-dependent PBE0, 6 runs (99 atoms): 186 to 513 s each on 16 vCPUs (AMD EPYC).", "melt and quench of the film with PET-MAD, 16 runs (126 atoms): 1,921 to 4,593 s each on 4 vCPUs (AMD EPYC).", "relaxation of the sheet on the film with PET-MAD and D3, 16 runs (162 atoms): 393 to 769 s each on 4 vCPUs (AMD EPYC, Intel Xeon).", "r²SCAN+rVV10 relaxation of the stack in our DFT code, 15 runs (162 atoms): 89 to 144 s each on 16 vCPUs (AMD EPYC, Intel Xeon).", "r²SCAN+rVV10 relaxation of the stack in our DFT code, with no result as it stopped with an error, 2 runs: 157 to 203 s each on 16 vCPUs (AMD EPYC)."]}